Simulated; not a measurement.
{"title": "the dangling bond of (*Si)₂(*SiCl)Si• taking I from CF₃I, on Si(100)-(2×1), with one Cl on each dimer atom", "sort": "a dangling bond's halogenation", "process": "chemical etching, by neutral molecules or atoms in a vacuum, with no ions, light or solvent", "equation": "(*Si)₂(*SiCl)Si• + CF₃I(g) → (*Si)₂(*SiCl)SiI + CF₃(g)", "notation": "A star marks an atom that is bound to the rest of the solid, a dot a dangling bond, and (g) one molecule or atom in the gas.", "surface": "Si(100)-(2×1), with one Cl on each dimer atom. On the reacting Si atom, Cl was taken off, which leaves a dangling bond.", "molecules": ["CF₃I, trifluoroiodomethane"], "series": [{"series": "A dangling bond takes a halogen from a molecule (the surface: Si(100)-(2×1), with one Cl on each dimer atom; the site: 1; the atom's end groups: none; the atom's bonds to the solid: 3)", "what_changes": "the etchant", "here": "CF₃I"}, {"series": "A dangling bond takes a halogen from a molecule (the etchant: CF₃I; the atom's end groups: none; the atom's bonds to the solid: 3)", "what_changes": "the surface and its site", "here": "Si(100)-(2×1), with one Cl on each dimer atom; site 1; (*Si)₂(*SiCl)Si"}], "method": {"slab": "The slab was cut from the bulk crystal, with 7 atomic layers and an H-capped back. The lowest 2 layers and their H are held. For this record DFT relaxed all but the 32 held atoms of the slab's 79 (Si₅₆H₁₆Cl₇), in a periodic cell of 10.87 by 10.87 Å at 90° (1.18 nm²) that is 30 Å high. The cell's sides and the held atoms' places were set beforehand, with our DFT code, another plane-wave PAW code.", "dft": "Plane-wave PAW DFT in VASP 6.6.1, with a cutoff of 500 eV, a 2×2 mesh of k-points shifted from Γ by 0.5 and 0.5 of a step, Gaussian smearing of 0.01 eV and a dipole correction. Each gas is one molecule in a box, at the same cutoff. The PAW datasets are VASP's C_GW_new, Cl_h, F_GW_new, H_GW, I and Si, whose projectors are applied in real space on slabs. Structures were converged on r²SCAN+rVV10's own forces, to 0.03 eV/Å unless a doubt says otherwise, by our optimiser, in which a learned potential only chooses the next point. Each energy is then a single point from a fresh start, with its total moment held at a whole number. Where a closed shell on a slab had orbitals that polarise easily, or a narrow gap, a start with opposed moments was tried too, and a triplet if that won, if the gap was narrow or, in r²SCAN+rVV10, if one atom had filled and empty levels close together. A molecule with a small gap was tried at other total moments. Other methods began from r²SCAN+rVV10's moments, and on a slab kept an open shell's total. The lowest state is given, and that search can miss a lower one. The values in HSE06-D3(BJ), rev-vdW-DF2 and RPBE are such single points on r²SCAN+rVV10's structures, and not those methods' own minima or saddles. RPBE has no dispersion term, so can put a state that dispersion binds, as it does a large adsorbed molecule, far too high. Short launches in RPBE start each run, seed its spins, and print the charges of r²SCAN+rVV10's orbitals, which they then hold still. Their energies and forces, of which VASP can warn, aren't used. HSE06's exact exchange is on VASP's coarser grid (PRECFOCK = Fast), which by an estimate puts about 1% of such cases off by 0.02 to 0.05 eV, or over 10% of a small value.", "search": "Paths were searched with the potential PET-MAD (PET-MAD-S 1.6, learned from r²SCAN without spin), with D3(BJ) added. From 1 choice of reacting atoms it relaxed 80 poses with the bonds half made, tried to climb from 16 of them to saddles, and drove the bonds from 10 other starts, and found 10 paths, repeats included. One of the lowest paths was then tried in DFT. A lower path, or another reaction altogether, may exist. Any barrier between the gas and the path's start wasn't searched for in DFT. Beside those counts, a second search from 38 new starts, with another learned potential, offered DFT two further paths. The path that is given came from it. The lowest product was also sought by a second search, from new starts.", "clusters": "A value “on a cluster” is the slab's in HSE06-D3(BJ), plus the named method's less HSE06-D3(BJ)'s on CH9F3ISi4, which is cut from each structure around the reacting atoms, with H on its 9 cut bonds. A gas is its own cluster. Those runs are PySCF's, all-electron and scalar-relativistic (X2C), with density fitting and no counterpoise correction. The functionals are in x2c-TZVPPall with added diffuse functions, and the VV10 and rVV10 terms are evaluated on densities that were converged without them. Whatever the cluster leaves out, such as most of a molecule's binding by dispersion, stays the hybrid's. As a test of the cut, the change from r²SCAN+rVV10 to HSE06-D3(BJ) in the reaction energy differs by 0.04 eV between cluster and slab, or 7% of that value. In six steps of deposition, ωB97M-V's values on a cluster lay a mean 0.07 eV (6%) from its values on the whole slab in our DFT code, mostly binding more, and 0.19 eV (25%) for one adsorption.", "zero_point_terms": "They are harmonic, from the vibrations of 9 atoms at and around the reacting bonds, with all the others held. DFT's are from central differences of 0.03 Å, which soften the turning of an X–H, so that a free H₂'s or HF's reads up to about 200i cm⁻¹. "}, "known_errors": ["For five abstractions of H from silanes and germane by H or Br atoms in the gas, whose measured activation energies are 0.03 to 0.22 eV, r²SCAN+rVV10 and HSE06-D3(BJ) gave no barrier, and CCSD(T) on r²SCAN+rVV10's paths was 67% too low, so all missed our mark. These checks, and any counts of repeated searches, are from calculations in our DFT code, another code. The quickest 26 of 28 steps that were searched afresh in both codes had the same sort of outcome, though in one a search found only a part of the path. Their r²SCAN+rVV10 barriers and other energies differed by a mean 0.018 eV (under 2%), and by at most 0.05 eV but for two reaction energies (0.13 and 0.28 eV), whose searches probably found different products. The other 2 weren't compared.", "In a random 44 steps with a whole barrier, a harder search from another seed moved that by a mean 0.04 eV (3%), and lowered no highest saddle by over 0.05 eV, but in two it found only a barrier 0.3 or 0.5 eV (5 or 48%) higher. Of eight with a partial or stray path, it lowered one by 1.05 eV (75% of those barriers' mean). Of 11 with no barrier, it gave a saddle in one. ", "Energies are electronic ones, extrapolated to no smearing, with no zero-point, thermal or entropy terms and no spin–orbit coupling. They hold for this slab and coverage, and the slab's size wasn't varied for this case."], "doubts": ["Semilocal DFT spreads an unpaired electron too widely, which usually lowers a radical's barriers, and can remove them."], "reacting_bonds": {"mechanism_searched": "The reacting Si atom takes I from the molecule, whose rest leaves as a radical.", "site_and_mechanism": "directly", "bonds_to_form": ["Si49–I84"], "bonds_to_break": ["I84–C80"]}, "outcome": "No barrier was found along this path. DFT followed it downhill to the reacted state. It starts 0.19 eV below the reactants apart, with the gas's nearest atom 4.2 Å from one of the surface's. The step's largest rise is from the path's end to the products apart.", "values": [{"quantity": "barrier from the path's start to its end", "definition": "No saddle was found, in r²SCAN+rVV10. The other methods didn't test that.", "eV": {"r²SCAN+rVV10": 0.0}}, {"quantity": "largest rise", "definition": "Each method's own largest rise from one state to a later one, between the reactants and the products, among the states that it calculated. In r²SCAN+rVV10 it's from the path's end to the products apart.", "eV": {"r²SCAN+rVV10": 0.16, "HSE06-D3(BJ)": 0.11, "rev-vdW-DF2": 0.16, "RPBE": 0.0, "ωB97M-V on a cluster": 0.1}, "agreement": "The slab's 3 methods with dispersion span 0.05 eV, or 31% of r²SCAN+rVV10's value.", "zero_point_term_to_add_eV": {"r²SCAN+rVV10": -0.01}}, {"quantity": "reaction energy", "definition": "The energy of the products apart less that of the reactants apart. It's negative where the step releases energy. The surface after was relaxed from this path's end, and may not be in its lowest form.", "eV": {"r²SCAN+rVV10": -0.59, "HSE06-D3(BJ)": -0.73, "rev-vdW-DF2": -0.47, "RPBE": -0.16, "ωB97M-V on a cluster": -0.63}, "agreement": "The slab's 3 methods with dispersion agree on the sign, and span 0.26 eV, or 44% of r²SCAN+rVV10's value. RPBE, without dispersion, has the same sign as r²SCAN+rVV10.", "zero_point_term_to_add_eV": {"r²SCAN+rVV10": -0.02}}, {"quantity": "reaction energy before anything leaves", "definition": "The energy of the path's end less that of the reactants apart.", "eV": {"r²SCAN+rVV10": -0.75, "HSE06-D3(BJ)": -0.84, "rev-vdW-DF2": -0.63, "RPBE": -0.1, "ωB97M-V on a cluster": -0.73}, "agreement": "The slab's 3 methods with dispersion agree on the sign, and span 0.21 eV, or 28% of r²SCAN+rVV10's value. RPBE, without dispersion, has the same sign as r²SCAN+rVV10.", "zero_point_term_to_add_eV": {"r²SCAN+rVV10": -0.01}}, {"quantity": "desorption energy of what leaves", "definition": "The energy of the products apart less that of the path's end. It includes the surface's relaxation afterwards, and no barrier to it was searched for.", "eV": {"r²SCAN+rVV10": 0.16, "HSE06-D3(BJ)": 0.11, "rev-vdW-DF2": 0.16, "RPBE": -0.07, "ωB97M-V on a cluster": 0.1}, "agreement": "The slab's 3 methods with dispersion agree on the sign, and span 0.05 eV, or 31% of r²SCAN+rVV10's value. RPBE, without dispersion, has the opposite sign to r²SCAN+rVV10.", "zero_point_term_to_add_eV": {"r²SCAN+rVV10": -0.01}}], "notes": ["A separate search over sites and conformers found no product of this equation alone that lies more than 0.05 eV below this path's."], "states": {"about": "All of these are r²SCAN+rVV10's, unless a key names another method. An atom's number is its place in the cell, and a bonded neighbour is any atom within about 1.3 times the sum of the covalent radii, which at a saddle can be a mere contact. Energies count from the surface before the step, with any arriving gas far away. An atom's moment is that within its Voronoi cell. A slab's gap and edges are those of the whole thin slab at its k-points, surface states and underside included, so they aren't the material's own. Those points omit Γ, so they can overstate even the slab's gap, and serve only to compare states. Where a molecule has no bound empty level, its LUMO is a state of its box. The dipole is the whole cell's, and is positive where its positive end is on top. Bader's charges are left out where their basins were doubtful, and on a slab with covalent bonds between like atoms, where their signs can mislead. Hirshfeld's are on another scale, and are usually several times smaller. ", "in_order": [{"state": "the surface before the step", "is": "a minimum", "bonded_neighbours_Å": {"Si49": "Si41 2.34, Si48 2.34, Si52 2.40"}, "hirshfeld_charges_e": {"Si49": 0.04}, "moments_muB": {"cell": 1.0, "Si49": 0.67}, "gap_eV": {"r²SCAN+rVV10": 1.12, "HSE06-D3(BJ)": 1.48}, "band_edges_from_the_vacuum_eV": {"r²SCAN+rVV10": {"highest_filled": -6.04, "lowest_empty": -4.92}, "HSE06-D3(BJ)": {"highest_filled": -6.3, "lowest_empty": -4.83}}, "dipole_e_Å": -0.61}, {"state": "the arriving gas", "is": "a molecule of CIF₃", "lengths_Å": {"I84–C80": 2.16}, "bonded_neighbours_Å": {"C80": "F82 1.33, F83 1.33, F81 1.33, I84 2.16", "I84": "C80 2.16"}, "hirshfeld_charges_e": {"C80": 0.25, "I84": 0.01}, "homo_lumo_gap_eV": {"r²SCAN+rVV10": 4.69, "HSE06-D3(BJ)": 5.58}}, {"state": "the path's start", "is": "no minimum, but the point from which DFT's free relaxation began, as the potential's search placed it", "energy_eV": -0.19, "lengths_Å": {"Si49–I84": 4.47, "I84–C80": 2.16}}, {"state": "the path's end", "is": "a minimum", "energy_eV": -0.75, "lengths_Å": {"Si49–I84": 2.45, "I84–C80": 3.39}, "bonded_neighbours_Å": {"Si49": "Si41 2.36, Si48 2.36, Si52 2.42, I84 2.45", "C80": "F83 1.32, F82 1.32, F81 1.32", "I84": "Si49 2.45"}, "hirshfeld_charges_e": {"Si49": 0.05, "C80": 0.24, "I84": -0.02}, "moments_muB": {"cell": 1.0, "C80": 0.7}, "gap_eV": {"r²SCAN+rVV10": 1.5, "HSE06-D3(BJ)": 1.95}, "dipole_e_Å": -0.63}, {"state": "the surface after the step", "is": "a minimum", "lengths_Å": {"Si49–I84": 2.45}, "bonded_neighbours_Å": {"Si49": "Si41 2.36, Si48 2.36, Si52 2.42, I84 2.45", "I84": "Si49 2.45"}, "hirshfeld_charges_e": {"Si49": 0.05, "I84": -0.02}, "gap_eV": {"r²SCAN+rVV10": 1.5, "HSE06-D3(BJ)": 1.95}, "band_edges_from_the_vacuum_eV": {"r²SCAN+rVV10": {"highest_filled": -6.11, "lowest_empty": -4.61}, "HSE06-D3(BJ)": {"highest_filled": -6.46, "lowest_empty": -4.51}}, "dipole_e_Å": -0.59}, {"state": "the leaving gas", "is": "a molecule of CF₃", "bonded_neighbours_Å": {"C80": "F83 1.32, F81 1.32, F82 1.32"}, "hirshfeld_charges_e": {"C80": 0.25}, "moments_muB": {"molecule": 1.0, "C80": 0.74}, "homo_lumo_gap_eV": {"r²SCAN+rVV10": 3.85, "HSE06-D3(BJ)": 4.78}}]}, "structures": {"about": "Positions in Å of the reacting groups and the atoms that hold them, with the vacuum along +z. The minima and saddles are r²SCAN+rVV10's. The slab is periodic in its plane, so two bonded atoms may be printed a cell apart.", "the path's start": "Si41 4.14 6.73 13.72; Si48 1.42 4.02 13.72; Si49 3.23 4.92 14.90; Si52 4.92 3.23 14.94; C80 1.24 5.60 21.10; F81 2.01 5.25 22.12; F82 0.81 6.85 21.31; F83 0.18 4.79 21.06; I84 2.34 5.50 19.24", "the path's end": "Si41 4.14 6.73 13.73; Si48 1.42 4.01 13.73; Si49 3.23 4.93 14.94; Si52 4.94 3.21 14.93; C80 0.32 5.83 19.69; F81 1.00 5.32 20.71; F82 -0.04 7.08 19.94; F83 -0.71 5.08 19.38; I84 2.64 5.50 17.25"}, "run_times": ["search for the step's paths with the learned potential PET-MAD and D3(BJ) (84 atoms): 467 s on 16 vCPUs (AMD EPYC).", "starts for a second search with the learned potential PET-MAD and D3(BJ) (84 atoms): 180 s on 8 vCPUs (AMD EPYC).", "searches for saddles and their ends with a learned potential, and not DFT (84 atoms): 67 s on one shared H100.", "single points on a second search's paths with the learned potential PET-MAD and D3(BJ) (84 atoms): 86 s on 4 vCPUs (AMD EPYC).", "search for the lowest product with the learned potential PET-MAD and D3(BJ) (84 atoms): 131 s on 16 vCPUs (AMD EPYC).", "first guesses at the step's saddles with the learned potential PET-MAD and D3(BJ) (84 atoms): 201 s on 16 vCPUs (AMD EPYC).", "relaxations with a learned potential, and not DFT (80 atoms): 9 s on one shared H100.", "checks of the proposed structures with the learned potential PET-MAD and D3(BJ) (84 atoms): 27 s on 8 vCPUs (AMD EPYC).", "single points of a molecule or a capped cluster in HSE06-D3(BJ), ωB97M-V, r²SCAN+rVV10, in a triple-zeta basis, in PySCF, 5 runs (4 to 18 atoms): 82 to 724 s each on 8 vCPUs (AMD EPYC, Intel Xeon)."]}